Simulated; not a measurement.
{"formula": "Ca2GaNbO6", "space_group": "C2/m", "property": "Seebeck coefficient against doping and temperature", "of": {"carriers": "holes"}, "method": {"name": "Boltzmann equation at a constant relaxation time, on r²SCAN's bands with spin–orbit coupling", "program": "The DFT code and BoltzTraP2 26.3.1", "known_error": "In our only tests with gaps over 1 eV in r²SCAN, on three oxides and TiCoSb, whose gaps reach 2.2 eV, it fell short of all 14 measured coefficients, typically by a third."}, "notes": ["BoltzTraP2 interpolated the bands from 248 k-points that symmetry leaves distinct, and misses further points near the edges by about 1 meV.", "Each mass is that of one parabolic band with as many holes and the same conductivity or Seebeck coefficient.", "The values without an axis are for grains of all orientations side by side. In so low a symmetry the axes are the conductivity's principal ones, which are found anew at each doping and temperature.", "While one sign of carrier conducts, the coefficient depends on how the relaxation time changes with energy, and not on its length. The second set of values has scattering in proportion to the density of states, which in doped crystals missed measurements by more, nearly always falling short, and sometimes had the wrong sign.", "Doping only moves the Fermi level in the static crystal's bands, which is crude at 10²¹ per cm³. Phonon drag and polarons are left out, and whether the crystal can be so doped or so heated isn't calculated.", "The remaining notes are on the crystal's structure and ground state.", "In a wide-gap oxide of Ti, V, Nb, Ta, Mo or W, the gap in r²SCAN is typically 0 to 15% below the measured edge of absorption, by our tests."], "caution": "Some of these results are doubtful; see the notes after them.", "values": {"net_doping_per_cm3": [1e+18, 1e+19, 1e+20, 1e+21], "seebeck_coefficient_microvolt_per_K": {"300 K": [636, 438, 244, 85], "600 K": [737, 539, 343, 167], "900 K": [818, 620, 424, 239]}, "seebeck_coefficient_with_scattering_by_density_of_states_microvolt_per_K": {"300 K": [592, 394, 203, 37], "600 K": [671, 472, 275, 87], "900 K": [731, 532, 335, 142]}, "seebeck_coefficient_by_axis_microvolt_per_K": {"best conducting": {"300 K": [635, 437, 243, 84], "600 K": [732, 534, 338, 160], "900 K": [809, 611, 414, 228]}, "second": {"300 K": [635, 437, 243, 84], "600 K": [731, 533, 337, 158], "900 K": [803, 605, 408, 220]}, "third": {"300 K": [653, 455, 260, 112], "600 K": [822, 625, 431, 269], "900 K": [933, 735, 538, 350]}}, "conductivity_over_relaxation_time_1e18_per_ohm_m_s": {"300 K": [0.015, 0.15, 1.4, 14], "600 K": [0.012, 0.12, 1.2, 10], "900 K": [0.0082, 0.082, 0.81, 7.3]}, "conductivity_over_relaxation_time_by_axis_1e18_per_ohm_m_s": {"best conducting": {"300 K": [0.022, 0.22, 2.1, 20], "600 K": [0.017, 0.17, 1.7, 14], "900 K": [0.012, 0.12, 1.1, 10]}, "second": {"300 K": [0.02, 0.2, 2.0, 19], "600 K": [0.016, 0.16, 1.6, 13], "900 K": [0.011, 0.11, 1.0, 9.3]}, "third": {"300 K": [0.0019, 0.019, 0.19, 2.0], "600 K": [0.0021, 0.021, 0.22, 2.3], "900 K": [0.0024, 0.024, 0.24, 2.5]}}, "fermi_level_below_the_valence_band_top_eV": {"300 K": [-0.13, -0.07, 0.0, 0.11], "600 K": [-0.32, -0.2, -0.08, 0.07], "900 K": [-0.55, -0.37, -0.19, 0.0]}, "conductivity_mass_in_electron_masses": {"300 K": [1.9, 1.9, 1.9, 2.1], "600 K": [2.4, 2.4, 2.4, 2.8], "900 K": [3.4, 3.4, 3.5, 3.9]}, "seebeck_mass_in_electron_masses": {"300 K": [3.0, 3.0, 3.0, 3.0], "600 K": [3.3, 3.3, 3.3, 3.6], "900 K": [4.1, 4.1, 4.2, 4.4]}, "highest_power_factor_over_relaxation_time_1e10_W_per_m_K2_s": {"300 K": 11, "600 K": 28, "900 K": 42}, "doping_at_that_power_factor_per_cm3": {"300 K": 4e+20, "600 K": 1e+21, "900 K": 1e+21}, "seebeck_coefficient_at_that_power_factor_microvolt_per_K": {"300 K": 136, "600 K": 167, "900 K": 239}, "gap_of_these_bands_eV": 4.0}, "structure": {"cell": {"a": 9.423, "b": 5.478, "c": 5.475, "beta": 125.27}, "sites": [["Ca", "4i", 0.2511, 0, 0.7659], ["Ga", "2a", 0, 0, 0], ["Nb", "2d", 0, 0.5, 0.5], ["O", "4i", 0.2507, 0, 0.3411], ["O", "8j", 0.0492, 0.2491, 0.7998]], "relaxed_in": "r²SCAN", "starting_structure": "a calculated one from the Alexandria database"}, "ground_state": {"method": "r²SCAN", "program": "dft", "energy_above_hull_meV_per_atom": 18, "magnetic_order": "none"}, "notes_on_the_results": {"notes": ["The bands have a gap of 4.00 eV, against a gap of 4.01 eV without spin–orbit coupling.", "Within 0.3 eV of their top, the valence bands have maxima at the zone-boundary point k = (1, 0, 0) (one valley), at the zone-boundary point k = (0, 0, 0.5) (one valley, 0.22 eV lower), at a point near k = (0.23, 0.01, −0.15) (2 valleys, 0.22 eV lower), at the zone-boundary point k = (1, 0, −0.5) (one valley, 0.23 eV lower) and further off at other points. Here k is in the reciprocal axes of the conventional cell. Valleys with a barrier of under 15 meV between them count as one.", "The highest power factor is sought among the dopings of 10¹⁷ to 10²¹ per cm³ that give the coefficient the carriers' own sign, and leave the Fermi level within 0.5 eV of the gap. At 600 and 900 K it is still rising at one of those limits."]}, "run_times": {"this_property": ["r²SCAN+SOC single point with band energies, 2 runs (10 atoms, 72 k-points): 12 s (bands at 100 k-points) and 28 s (bands at 180 k-points) on 16 vCPUs (Intel Xeon).", "BoltzTraP2, band interpolation and Boltzmann transport (10 atoms, 11 bands, 248 irreducible k-points): 10 s on 4 vCPUs (AMD EPYC).", "BoltzTraP2, band interpolation and search for valleys (10 atoms, 11 bands, 248 irreducible k-points): 4 s on 4 vCPUs (AMD EPYC).", "Together these used 12 vCPU-minutes."]}}